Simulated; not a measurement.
{"formula": "Bi2Se4Cl7", "space_group": "P-1", "property": "point defect", "of": {"defect": "Cl vacancy", "site": ["Cl", "2i", 0.2953, 0.4022, 0.6757]}, "method": {"name": "r²SCAN+rVV10 supercell at one k-point, searched from several starting structures in PBEsol, corrected for its size, and set against HSE06's band edges", "program": "VASP 6.6.1, with our DFT code for the band edges and the permittivity, and pydefect 0.10.1 for the correction", "known_error": "Seven anion vacancies' levels were 0.6 eV from measured ones on average; formation energies were 0.5 eV off for Schottky and Frenkel pairs, nearly all in halides, and a like calculation of neutral oxygen vacancies was 0.8 eV off."}, "caution": "Some of these results are doubtful; see the notes after them.", "values": {"stable_charges": null, "transition_levels": null, "formation_energy_with_fermi_level_at_valence_band_top_eV": null, "formation_energy_with_fermi_level_in_mid_gap_eV": null}, "structure": {"cell": {"a": 10.363, "b": 11.641, "c": 13.467, "alpha": 75.8, "beta": 85.77, "gamma": 68.82}, "sites": [["Bi", "2i", -0.0066, 0.1664, 0.1937], ["Bi", "2i", 0.2156, 0.9657, 0.5042], ["Bi", "2i", 0.323, 0.9436, 0.0085], ["Bi", "2i", 0.3633, 0.1638, 0.6853], ["Se", "2i", 0.0603, 0.5098, 0.3057], ["Se", "2i", 0.1269, 0.6029, 0.4184], ["Se", "2i", 0.1405, 0.6147, 0.1574], ["Se", "2i", 0.2486, 0.4522, 0.0736], ["Se", "2i", 0.3591, 0.4702, 0.4187], ["Se", "2i", 0.4, 0.307, 0.2053], ["Se", "2i", 0.4036, 0.5869, 0.2618], ["Se", "2i", 0.4589, 0.5724, 0.8185], ["Cl", "2i", 0.0269, 0.9301, 0.3916], ["Cl", "2i", 0.0933, 0.5934, 0.8416], ["Cl", "2i", 0.1291, 0.2031, 0.0268], ["Cl", "2i", 0.1675, 0.1161, 0.7993], ["Cl", "2i", 0.1726, 0.8992, 0.1649], ["Cl", "2i", 0.1943, 0.7649, 0.6293], ["Cl", "2i", 0.1987, 0.1524, 0.3016], ["Cl", "2i", 0.207, 0.2333, 0.5258], ["Cl", "2i", 0.2419, 0.7807, 0.934], ["Cl", "2i", 0.2953, 0.4022, 0.6757], ["Cl", "2i", 0.3942, 0.7962, 0.4138], ["Cl", "2i", 0.4343, 0.9261, 0.6256], ["Cl", "2i", 0.4606, 0.0198, 0.1332], ["Cl", "2i", 0.473, 0.2647, 0.9234]], "relaxed_in": "r²SCAN+rVV10", "starting_structure": "a calculated one from the Materials Project"}, "ground_state": {"method": "r²SCAN+rVV10", "program": "our DFT code", "energy_above_hull_meV_per_atom": 4, "magnetic_order": "none"}, "notes_on_the_results": {"notes": ["Charges from +3 to −1 were calculated, in a supercell of 52 atoms whose images lie 10.4 Å apart. There, at one mean-value k-point, away from Γ, VASP relaxed nine defect structures with PBEsol, and then, with r²SCAN+rVV10, the best at each charge that the defect held. A relaxation stops, often at its first step in the second functional, once it is predicted to gain under 4 meV more in the first or 8 meV in the second, and that gain is counted. One that runs out of steps may have up to 50 meV left. The size correction (after Kumagai and Oba) uses a static permittivity of 9.9 to 16.9 by axis. Of three sites it is on the one that is lowest at a charge of +1, by 0.39 and 0.54 eV in PBEsol. Its other charges were started only there, and on another site its levels may differ. Of the 14 sites that Cl has, only three were calculated.", "The band edges are HSE06's, by our DFT code, 1.6 eV apart. Aligned by the mean electrostatic potential, HSE06's valence-band top lies 0.39 eV below r²SCAN+rVV10's, and its conduction-band bottom 0.09 eV above r²SCAN+rVV10's, whose gap is 1.11 eV with the supercell's settings. These values leave out spin–orbit coupling, which hardly changes the ground state's gap. Unless it is said below, a deep level stays put while those edges move, so its depth changes by that edge's shift.", "The defect's levels aren't settled, since at a charge of +3 the whole cell rearranged. Started from the same rearrangement, the perfect supercell gains nothing that matters in PBEsol, so the rearrangement is the defect's own, and reaches too far for this cell.", "The study goes on without counting those runs of the defect, so none of the numbers below is settled. That leaves no calculated state at a charge of +3, though one there may be stable. It may lie far lower, so any formation energy below may be far too high, and any charge beyond those that were calculated is a guess. As the Fermi level rises through the gap, the defect's charge goes from +1 to 0. (+1/0) isn't settled: at a charge of 0, the search for a trapped electron found only one that has at most a quarter of its orbital on any one atom, and whose depth this method can't give. Such a carrier can still be a small polaron that one atom shares with its neighbours. By r²SCAN or r²SCAN+rVV10, with the self-interaction taken out, most that we examined had over two thirds of their orbital on seven atoms. It isn't known whether the defect can turn negative.", "At a charge of +1, its nearest Bi (at first 2.58 Å away) moves about 0.15 Å outwards.", "Formation energy, not settled: 0.18 eV with the Fermi level in mid-gap (−0.61 eV at the valence-band top and 0.80 eV or less at the conduction-band bottom), with a chemical potential, counted from the element at 0 K, of −0.73 eV for Cl, in equilibrium with elemental Se, solid Bi₂Se₂Cl₇ from the Materials Project and solid BiCl₃ from our own calculations. By these energies the crystal can't form from Cl₂ at 1000 K and 1 bar (−1.20 eV for Cl), so, of the growths that its competing phases allow, the one that needs the least of that gas is taken, whether or not it is the best. Where the energy is below zero, the defect would form until it had moved the Fermi level. These energies put the crystal 4 meV per atom above its competing phases of other formulas, which is within the functional's error, so it is taken as level with them, which narrows the chemical potentials' range or fixes them.", "At a charge of +3 at least one starting structure didn't settle, or rearranged the whole cell, and is left out.", "These further numbers aren't settled. A state at a charge of 0 isn't counted, since a carrier might trap itself more deeply. If it is counted, then by r²SCAN+rVV10's own states, at +2, +1 and 0, (+1/0) lies 0.22 eV below the conduction-band bottom. A carrier in a wide orbital is counted from its band edge there, and moves with it from r²SCAN to HSE06. The energy of an electron in a wide orbital depends on the cell. At its one k-point, the perfect crystal's lowest empty level lies 0.07 eV above the conduction-band bottom. At a charge of 0 the search for a trapped electron found one that is bound by 0.86 eV, but only 19% of it lies on its leading atom. The distortion that traps the electron costs 0.49 eV, so that its light would peak at 0.24 eV.", "The remaining notes are on the crystal's structure and ground state.", "Spin–orbit coupling narrows the gap in r²SCAN+rVV10 little, if at all. In our tests on such compounds of Pb, Bi or Po, that gap was typically 20 to 30% narrower than HSE06's, which may itself be too wide."]}, "run_times": {"this_property": ["Our DFT code, r²SCAN single point, 2 runs (52 atoms): 14 s (8 k-points) and 42 s (36 k-points) on 16 vCPUs.", "Our DFT code, r²SCAN single point with band energies, 4 runs (52 atoms): from 22 s (8 k-points, bands at 15 k-points) to 1.7 min (8 k-points, bands at 59 k-points) on 16 vCPUs, summing to 3.6 min.", "Our DFT code, HSE06 single point with band energies (52 atoms, 4 k-points, bands at 3 k-points): 27 min on 32 vCPUs (Intel Xeon).", "Our DFT code, r²SCAN DFPT Γ-point phonons, permittivity and Born charges with their ground state (52 atoms, 18 k-points, further k-points of its own for the field's response): 49 min on 16 vCPUs (Intel Xeon).", "pydefect, finite-size charge corrections, 16 runs: 2 to 6 s each on 4 vCPUs (AMD EPYC), summing to 56 s.", "Its runs, timed or not, include those on the perfect crystal, and any on an element, but not those behind its hull of competing phases."]}}